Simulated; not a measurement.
{"formula": "CIF3", "space_group": "Cmce", "property": "refractive index and optical absorption", "method": {"name": "r²SCAN+rVV10 by independent particles, moved to HSE06's gap, without excitons, local fields, phonons or spin–orbit coupling", "program": "dft", "known_error": "In our tests on three crystals of molecules or rare-gas atoms the refractive index was 6 to 9% too high, partly because their relaxed cells are denser than the measured ones."}, "notes": ["Local fields, which are strong in a molecule or a molecular ion, would lower the index most along its bonds, and can halve the birefringence. If p, d or f levels of I form a band edge, spin–orbit coupling mixes them, which can brighten a weak or forbidden transition, though not one that parity forbids, and can shrink the spread between polarisations.", "The onsets rest on HSE06's gap, which is too narrow in such crystals, and leave out excitons, which lower a real edge and so take back much of that error, or reverse it. In our two tests, that gap lay 0.3 and 0.4 eV above the measured edge of absorption.", "The remaining notes are on the crystal's structure and ground state.", "In a crystal of molecules, the gap in r²SCAN+rVV10 was typically 35 to 45% narrower than by G₀W₀ in our tests.", "With spin–orbit coupling a gap in r²SCAN+rVV10 is usually too narrow, so it needn't be nearer the real one than the gap without."], "caution": "Some of these results are doubtful; see the notes after them.", "structure": {"cell": {"a": 6.971, "b": 5.737, "c": 19.572}, "sites": [["C", "8f", 0, 0.1317, 0.0948], ["I", "8f", 0, 0.1477, 0.6848], ["F", "8f", 0, 0.0922, 0.8876], ["F", "16g", 0.1547, 0.1737, 0.0571]], "relaxed_in": "r²SCAN+rVV10", "starting_structure": "a calculated one from the Materials Project"}, "values": {"refractive_index_at_long_wavelengths": 1.66, "electronic_permittivity": 2.77, "refractive_index_at_589_nm": 1.7, "refractive_index_at_589_nm_by_polarisation": {"along a": 1.57, "along b": 1.72, "along c": 1.79}, "birefringence_at_long_wavelengths": 0.189, "birefringence_at_589_nm": 0.213, "abbe_number": 28, "onset_of_direct_absorption_at_1_per_μm_eV": 4.99, "onset_above_band_gap_eV": 0.39, "onset_of_direct_absorption_at_10_per_μm_eV": 5.08, "direct_absorption_at_589_nm_per_μm": 0, "efficiency_of_an_ideal_solar_cell_0.5_μm_thick_by_direct_absorption_percent": 0.0}, "ground_state": {"method": "r²SCAN+rVV10", "program": "dft", "energy_above_hull_meV_per_atom": 191, "magnetic_order": "none"}, "notes_on_the_results": {"notes": ["Every transition is moved up by 0.89 eV, which makes the least direct gap 4.73 eV, as in HSE06. The band gap in HSE06 is 4.60 eV, and without phonons nothing is absorbed between the two.", "The transition across r²SCAN+rVV10's least direct gap, at Γ, is forbidden or nearly so: its Kane energy 2|p|²/m is under 0.01 eV. The first transition at that point whose mean Kane energy is 1 eV or more lies 0.70 eV higher.", "Some polarisation reaches 1 per μm at 4.94 eV, and at 5.07 eV all of them do, a spread of 0.13 eV. By axis, it is first reached at 5.07 eV along a, 5.06 eV along b and 4.94 eV along c.", "Up to 12 eV, the mean ε₂, smoothed by 0.1 eV, has peaks of 3.6 at 5.7 eV, 4.6 at 7.8 eV, 3.6 at 9.0 eV and 2.6 at 10.6 eV.", "Spin–orbit coupling, which is left out, narrows the least direct gap by 0.20 eV, and may move the onsets by as much."]}, "run_times": {"this_property": ["HSE06 single point with band energies (20 atoms, 16 k-points, bands at 3 k-points): 15 s on 16 vCPUs (AMD EPYC).", "r²SCAN+rVV10 single point with independent-particle optics (20 atoms, 48 k-points, 24-point k-mesh for the optics, 160 bands, k·p interpolation between the k-points): 86 s on 4 vCPUs (Intel Xeon).", "r²SCAN+rVV10 single point with independent-particle optics (20 atoms, 48 k-points, 1 k-point for the optics, 41 empty bands): 54 s on 4 vCPUs (Intel Xeon).", "Together these used 13 vCPU-minutes."]}}